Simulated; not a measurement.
{"formula": "Cu2TiTe3", "space_group": "C2/m", "property": "plasma frequency and Fermi velocity", "method": {"name": "r²SCAN", "program": "The DFT code and BoltzTraP2 26.3.1", "known_error": "In our tests on 28 metals, its plasma frequencies missed the measured ones by 13% in the median and were mostly too high, most of all in the magnets Fe and FeSn, at 1.7 and 2.6 times the measured."}, "notes": ["BoltzTraP2 interpolated the bands from 1602 irreducible k-points. The sums over the Fermi surface are at 300 K, without spin–orbit coupling. The plasma frequency is Drude's, unscreened. All electrons are taken to have one mean free path λ, which isn't calculated. Correlations that make electrons heavier are left out.", "The remaining notes are on the crystal's structure and ground state.", "r²SCAN puts Cu's and Ag's filled d levels too high, so such a compound's gap is typically 0.6 to 1.1 eV too narrow, and can close."], "caution": "Some of these results are doubtful; see the notes after them.", "values": {"plasma_frequency_eV": 0.27, "rms_fermi_velocity_1e5_m_per_s": 1.73, "resistivity_times_mean_free_path_1e-16_ohm_m2": null, "lowest_plasma_frequency_eV": 0.14, "highest_plasma_frequency_eV": 0.41, "resistivity_times_mean_free_path_along_best_axis_1e-16_ohm_m2": 679, "resistivity_times_mean_free_path_along_worst_axis_1e-16_ohm_m2": null}, "structure": {"cell": {"a": 19.987, "b": 4.003, "c": 7.179, "beta": 97.69}, "sites": [["Cu", "4i", 0.0456, 0, 0.1521], ["Cu", "4i", 0.2852, 0, 0.575], ["Ti", "4i", 0.3537, 0, 0.9393], ["Te", "4i", 0.0859, 0, 0.8317], ["Te", "4i", 0.2481, 0, 0.2117], ["Te", "4i", 0.4158, 0, 0.6369]], "relaxed_in": "r²SCAN", "starting_structure": "a measured one from the Crystallography Open Database"}, "ground_state": {"method": "r²SCAN", "program": "dft", "energy_above_hull_meV_per_atom": 0, "magnetic_order": "none"}, "notes_on_the_results": {"notes": ["The plasma frequency is 0.41 eV along b, 0.17 at 7° from the normal to the ab plane and 0.14 at 7° from a, with a root mean square of 0.27. On their own k-mesh, these sums have 0.022 states per eV and atom at the Fermi level.", "The resistivity times λ is 679 × 10⁻¹⁶ Ω m² along b, 2800 at 21° from the normal to the ab plane and 3300 at 2° from [10−1], with a harmonic mean of 1400. A product of over 999 isn't given as a value, since it is only rough, and the k-mesh's noise can make it far too low.", "A plasma frequency under 0.2 eV may be mostly the k-mesh's noise.", "In this method it has few carriers, whose number rests on a slight overlap of the bands, so these figures are only rough.", "The remaining notes are on the crystal's structure and ground state.", "Spin–orbit coupling takes the ground state's density of states at the Fermi level from 0.03 to 0.06 per eV per atom."]}, "run_times": {"this_property": ["r²SCAN single point with band energies, 8 runs (12 atoms, 160 k-points): from 11 s (bands at 82 k-points) to 48 s (bands at 801 k-points) on 16 vCPUs (AMD EPYC), summing to 3.9 min.", "BoltzTraP2, band interpolation and Boltzmann transport, 4 runs (12 atoms): from 2 s (5 bands, 82 irreducible k-points) to 9 s (6 bands, 1,602 irreducible k-points) on 4 vCPUs (Intel Xeon), summing to 16 s.", "Together these used 64 vCPU-minutes."]}}